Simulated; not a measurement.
{"step": "Al(CH3CH(CH2)CH3)2(hfac)* → Al(CH3CH(CH2)CH3)(hfac)* + CH3CH(CH2)CH3*", "abbreviations": {"CH3CH(CH2)CH3": "isobutyl, C4H9", "hfac": "hexafluoroacetylacetonate, C5HO2F6"}, "face": "θ-CuAl₂(001)", "about": "Part of a network of reactions for the thermal atomic layer deposition of CuAl2 on itself. The slab was cut from the crystal at rev-vdW-DF2's lattice (a = 6.044, c = 4.870 Å), and is 7.1 Å thick, with its lowest 55% of atoms held and Al outermost. In rev-vdW-DF2 it had the lowest surface energy of 29 endings of 9 low-index faces that aren't polar, each in its smallest cell, at chemical potentials midway between those of the film's equilibria with its two neighbouring solids. In rev-vdW-DF2's tests of this slab with Cl, CO and an adatom, a finer k-mesh than the energies' moved an energy of adsorption by up to 0.07 eV (5.8%), a wider cell (where the site was the same) by 0.02 eV (1.8%), and more held layers by 0.10 eV (8.0%), where the percentages are of those energies' mean size. The film is taken to be this form of the crystal, though it may grow in another, or be amorphous.", "method": "Plane-wave PAW DFT in our DFT code. rev-vdW-DF2 made the structures and vibrations, from starts that learned potentials proposed, and r²SCAN+rVV10, optB88-vdW and RPBE are single points on those structures. optB88-vdW is close kin to rev-vdW-DF2, so their agreement shows little, and RPBE has no dispersion, so it binds large fragments too weakly. A star marks what is adsorbed. Each fragment is alone in its cell on a clean face, where a film that grows is crowded and rough. Energies are electronic, with no zero-point energy unless they say so. The slab is Al80Cu30, with its lowest 60 atoms held, in a cell of 1.83 nm² by 27.5 Å, with a dipole correction. Its k-mesh is 2×2 shifted for structures and 3×3 for energies, which are extrapolated from a Gaussian smearing of 0.2 eV. Each energy had a search for lower electronic states. rev-vdW-DF2's also tested for a magnet, and the other methods have spin only where it found one. Wavenumbers are with the slab held still, so by the reduced mass the stretch of a bond to one of its atoms is too low, by up to about half where that atom is much the lighter. Reactants and products are each at their lowest found, and apart, from runs that aren't among those timed here. Free molecules and solids were relaxed in rev-vdW-DF2 too, in cells and meshes of their own, and each method has one cutoff for them and the slab. Atoms count as bonded within 1.22 times the sum of their covalent radii plus 0.1 Å, and hollows of different stacking aren't told apart.", "search": "The learned potential PET-MAD began 18 scans and 40 guesses with the bonds half made, and refined the lowest, which it also tried at 24 other places. Another learned potential climbed from 32 copies of the lowest tops. DFT tried 3 of the lowest paths, and a lower one may exist. Moves between sites and conformers are taken to be faster than the step. One calculator jumped between all these structures, which is the likely cause of any warning on its trajectory's energy.", "known_errors": ["Against 15 barriers of small molecules on Ru, Rh, Ir and NiAl, derived from measurements (three are those of functionals that match molecular beams, one of them RPBE), the mean absolute error was 0.41 eV (46% of the mean size) in rev-vdW-DF2, 0.50 (55%) in r²SCAN+rVV10, 0.35 (39%) in optB88-vdW and 0.16 (18%) in RPBE. On average rev-vdW-DF2 put the 7 from the gas 0.56 eV (77%) too low, the 5 splittings on the surface 0.29 eV (31%) too low and the 3 recombinations 0.28 eV (22%) too high. In rev-vdW-DF2, 29 differences between them of over 0.2 eV (0.87 on average) were 58% off, and 86% had the right sign. So rev-vdW-DF2 missed our pass mark (0.2 eV and 25%, with differences under 50% off and 85% right in sign). RPBE met it. Trends between faces are barely tested. No measured case had a halogen, a precursor or a large ligand, or was on Mo or a silicide.", "In all 26 whole reactions that were checked against tabulated enthalpies (of metal halides, carbonyls and RuO₄), all four methods put the way from the gaseous precursor to the film too far uphill, by a mean 1.6 to 1.9 eV a molecule (47% to 57% of the mean size). Their spread doesn't show this error, and how it's shared among the steps is unknown.", "A random 162 steps were searched again on PET-MAD alone, about three times as hard and from another seed. In rev-vdW-DF2 its top was over 0.1 eV lower (about 14% of a typical barrier) in 24, and that much higher in 11. Only 10 of the lower ones were converged saddles that lead to the products, and those were at most 0.5 eV lower.", "As a test of the program alone, VASP made r²SCAN+rVV10 single points on the same structures for 1099 steps of smaller fragments without spin. Its barriers differed from our DFT code's by a mean 0.004 eV (0.6% of their mean size), and by at most 0.03."], "outcome": "The top is a saddle that was converged on DFT's forces, with a negative curvature along its mode. DFT relaxations from its two sides gave the structures before and after it. Those could stop at 0.05 eV/Å, so either may be a shelf and no true minimum.", "top_above_the_reactants_eV": {"rev-vdW-DF2": 0.56, "r²SCAN+rVV10": 0.52, "optB88-vdW": 0.55, "RPBE": 0.42, "range": "0.14 eV, 27% of their mean size (0.04 eV without RPBE)"}, "top_above_the_free_molecule_eV": {"rev-vdW-DF2": -2.13, "r²SCAN+rVV10": -2.24, "optB88-vdW": -2.44, "RPBE": -0.01, "range": "2.43 eV, 143% of their mean size (0.31 eV without RPBE)", "signs": "too near zero to tell"}, "reaction_energy_eV": {"rev-vdW-DF2": -0.39, "r²SCAN+rVV10": -0.44, "optB88-vdW": -0.35, "RPBE": -0.63, "range": "0.28 eV, 62% of their mean size (0.09 eV without RPBE)", "signs": "agree"}, "rates": {"about": "By transition-state theory, at kT/h over the highest in free energy of the top and the two sides, with no tunnelling, diffusion or count of equivalent paths. Where two fragments meet, a constant is per site, and is to be multiplied by both coverages. The adsorbate's atoms vibrate harmonically on a rigid slab, with imaginary modes and those under 50 cm⁻¹ raised to that, which understates the entropy of what is loosely bound.", "°C": [200, 300, 400], "forward": {"rev-vdW-DF2_zero_point_change_to_the_top_eV": -0.01, "rev-vdW-DF2_prefactor_over_the_top_at_300_°C_per_s": "1.5e+13", "log10_rate_constant_per_s": {"rev-vdW-DF2": [7.3, 8.4, 9.1], "r²SCAN+rVV10": [7.7, 8.7, 9.4], "optB88-vdW": [7.4, 8.4, 9.2], "RPBE": [8.8, 9.6, 10.1], "range": [1.5, 1.2, 1.0], "range_without_RPBE": [0.4, 0.3, 0.3]}}, "backward": {"rev-vdW-DF2_zero_point_change_to_the_top_eV": 0.0, "rev-vdW-DF2_prefactor_over_the_top_at_300_°C_per_s": "2.1e+12", "log10_rate_constant_per_s": {"rev-vdW-DF2": [2.2, 4.0, 5.2], "r²SCAN+rVV10": [2.0, 3.8, 5.1], "optB88-vdW": [2.7, 4.4, 5.6], "RPBE": [1.1, 3.0, 4.4], "range": [1.6, 1.4, 1.2], "range_without_RPBE": [0.7, 0.6, 0.5]}}, "from_the_gas": {"about": "Of an ideal gas that is trapped at every collision, and then either leaves or takes this step, on 15 sites a nm².", "collisions_per_site_and_s_at_10_Pa": [4300.0, 3900.0, 3600.0], "log10_chance_per_collision": {"rev-vdW-DF2": [0.0, 0.0, 0.0], "r²SCAN+rVV10": [0.0, 0.0, 0.0], "optB88-vdW": [0.0, 0.0, 0.0], "RPBE": [-7.3, -7.3, -7.2], "range": [7.3, 7.3, 7.2], "range_without_RPBE": [0.0, 0.0, 0.0]}}}, "in_rev-vdW-DF2": {"apart": {"Al(CH3CH(CH2)CH3)2(hfac)*": "O to 1 Al (×2); C to 1 Al", "Al(CH3CH(CH2)CH3)(hfac)*": "Al to 3 Al; O to 1 Al (×2); C to 1 Al", "CH3CH(CH2)CH3*": "C to 1 Al"}, "along_the_path": {"before": {"eV_against_the_top_on_the_structures_mesh": -0.06, "parting_Al1–C2_Å": 2.29, "bonded": "C to 1 Al (×2); O to 1 Al"}, "top": {"eV_against_the_top_on_the_structures_mesh": 0.0, "parting_Al1–C2_Å": 2.71, "bonded": "C to 1 Al (×2); O to 1 Al"}, "after": {"eV_against_the_top_on_the_structures_mesh": -0.97, "parting_Al1–C2_Å": 3.56, "bonded": "C to 1 Al; O to 1 Al"}}, "at_the_top": {"bonds_to_the_slab_Å": {"C2–Al(s)": [2.06], "C32–Al(s)": [2.16], "O33–Al(s)": [1.93]}, "own_bonds_Å": {"C2–C5": 1.54, "C5–C7": 1.53, "C5–C11": 1.53, "Al1–C15": 1.96, "C15–C18": 1.54, "C18–C20": 1.53, "C18–C24": 1.53, "Al1–O28": 1.77, "O28–C29": 1.33, "C29–C30": 1.36, "C30–C32": 1.5, "Al1–O33": 1.84, "C32–O33": 1.5, "C32–C34": 1.49, "C34–F35": 1.34, "C34–F36": 1.32, "Al1–F37": 2.09, "C34–F37": 1.52, "C29–C38": 1.52, "C38–F39": 1.36, "C38–F40": 1.35, "C38–F41": 1.35}, "bader_charge_e": -1.75, "bader_charges_e": {"Al1": 2.39, "C2": -0.67, "C5": 0.09, "C7": 0.02, "C11": 0.01, "C15": -0.69, "C18": 0.09, "C20": 0.03, "C24": 0.01, "O28": -1.31, "C29": 0.63, "C30": -0.07, "C32": -0.05, "O33": -1.39, "C34": 1.56, "F35": -0.65, "F36": -0.64, "F37": -0.63, "C38": 1.73, "F39": -0.63, "F40": -0.64, "F41": -0.62}, "work_function_eV": {"clean": 4.06, "with_it": 4.06}, "largest_move_of_a_slab_atom_Å": 0.52, "wavenumbers_cm-1": "99i 25 29 34 39 43 53 55 61 68 77 85 92 107 116 122 132 136 142 173 191 218 229 234 242 245 247 271 278 299 311 350 361 369 374 381 390 397 419 420 449 495 528 532 541 580 599 647 662 675 680 705 717 722 730 754 782 793 813 893 901 903 912 918 934 941 944 947 989 1004 1022 1057 1065 1107 1114 1115 1148 1164 1166 1171 1177 1195 1231 1254 1302 1307 1309 1312 1341 1344 1357 1360 1366 1390 1400 1420 1423 1431 1436 1441 1447 1449 1451 1581 2853 2862 2899 2900 2904 2913 2913 2931 2933 2949 2956 2966 2979 2986 2994 2999 3004 3006 3076", "structure_Å": "Al1 0.00 0.00 3.69; C2 -1.60 1.78 2.42; H3 -0.53 2.02 2.52; H4 -1.76 0.68 2.38; C5 -2.41 2.39 3.58; H6 -1.96 2.05 4.54; C7 -2.35 3.91 3.56; H8 -1.31 4.28 3.54; H9 -2.86 4.31 2.67; H10 -2.84 4.34 4.45; C11 -3.85 1.88 3.59; H12 -3.89 0.78 3.62; H13 -4.40 2.22 2.69; H14 -4.40 2.26 4.47; C15 0.80 1.38 4.83; H16 0.41 2.38 4.54; H17 0.40 1.19 5.84; C18 2.34 1.46 4.90; H19 2.72 0.49 5.26; C20 2.78 2.54 5.89; H21 2.36 2.35 6.89; H22 3.87 2.58 5.98; H23 2.43 3.53 5.56; C24 2.95 1.72 3.52; H25 2.70 0.92 2.80; H26 2.57 2.67 3.10; H27 4.05 1.80 3.57; O28 -1.41 -0.96 4.16; C29 -1.61 -2.17 3.63; C30 -0.79 -2.82 2.77; H31 -1.06 -3.84 2.47; C32 0.49 -2.25 2.22; O33 0.38 -0.76 2.06; C34 1.60 -2.40 3.19; F35 2.81 -1.95 2.82; F36 1.74 -3.61 3.73; F37 1.30 -1.50 4.37; C38 -2.94 -2.76 4.05; F39 -3.98 -1.99 3.60; F40 -3.13 -4.01 3.57; F41 -3.05 -2.82 5.40; Al(s) -1.97 2.23 0.44; Al(s) 0.74 -3.03 0.23; Al(s) 0.25 -0.07 0.26"}}, "notes": ["Whatever has over nine atoms other than H is in a wider cell than the rest. Each energy is taken against its own cell's clean slab.", "Past the top further bonds part, to give Al(CF2C(O)CHC(CF3)O)(CH3CH(CH2)CH3)F* + CH3CH(CH2)CH3*, so the path doesn't end at the equation's products, and any backward rate follows only from detailed balance.", "No barrier was sought between the gas and its adsorbed state."], "run_times": ["a search for a fragment's poses with the learned potential PET-MAD (151 atoms): 1,744 s on 16 vCPUs (AMD EPYC).", "a search for a step's saddles with the learned potential PET-MAD (151 atoms): 2,516 s on 16 vCPUs (AMD EPYC).", "rev-vdW-DF2 search for a saddle and its ends in our DFT code, with the learned potential PET-MAD choosing the steps, 2 runs (151 atoms): 1,208 to 2,986 s each on 16 vCPUs (AMD EPYC, Intel Xeon).", "rev-vdW-DF2 relaxation of a slab in our DFT code (110 atoms): 31 s on 16 vCPUs (AMD EPYC).", "rev-vdW-DF2 single point on a slab in our DFT code, with a search for lower electronic states, 3 runs (110 to 151 atoms): 26 to 735 s each on 16 vCPUs (AMD EPYC, Intel Xeon).", "r²SCAN+rVV10 single point on a slab in our DFT code, with a search for lower electronic states, 2 runs (110 to 151 atoms): 165 to 375 s each on 16 vCPUs (AMD EPYC, Intel Xeon).", "optB88-vdW single point on a slab in our DFT code, with a search for lower electronic states, 2 runs (110 to 151 atoms): 61 to 217 s each on 16 vCPUs (AMD EPYC, Intel Xeon).", "RPBE single point on a slab in our DFT code, with a search for lower electronic states, 2 runs (110 to 151 atoms): 47 to 76 s each on 16 vCPUs (AMD EPYC).", "searches for saddles and their ends with a learned potential, and not DFT (151 atoms): 13 s on one shared H100.", "rev-vdW-DF2 force constants of an adsorbate by finite differences in our DFT code, 7 runs (151 atoms): 869 to 2,392 s each on 16 vCPUs (AMD EPYC, Intel Xeon)."]}